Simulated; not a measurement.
{"formula": "Ca3Ag2Sn", "space_group": "P4/mmm", "property": "Bader charges", "method": {"name": "r²SCAN, with Bader's analysis of the density", "program": "our DFT code", "known_error": "In our tests on over 100 crystals, our DFT code's and VASP's mean charges of an element differed by 0.01 e in the median, and by about 0.3 e at most, in perchlorates, where our DFT code's match a calculation with all the electrons."}, "notes": ["A Bader charge is not an oxidation state: in a salt it's usually smaller, and in an alloy it also counts how the atoms share the space.", "Our own script averages the atoms' charges, and gives any maximum of the density on a bond between two like atoms of a non-metal or metalloid to those atoms.", "Electrons between the atoms, as in an electride, count as an atom's unless the density has a maximum there.", "The values leave out spin–orbit coupling."], "caution": "The crystal's structure or ground state is in some doubt; see the notes after the results.", "structure": {"cell": {"a": 3.684, "c": 11.495}, "sites": [["Ca", "1a", 0, 0, 0], ["Ca", "2g", 0, 0, 0.3224], ["Ag", "2h", 0.5, 0.5, 0.1607], ["Sn", "1d", 0.5, 0.5, 0.5]], "relaxed_in": "r²SCAN", "starting_structure": "a calculated one from the Alexandria database"}, "values": {"mean_charges_e": {"Ca": 1.34, "Ag": -1.3, "Sn": -1.4}, "mean_basin_volumes_Å3": {"Ca": 15.1, "Ag": 34.8, "Sn": 41.1}}, "ground_state": {"method": "r²SCAN", "program": "our DFT code", "energy_above_hull_meV_per_atom": 90, "magnetic_order": "none"}, "notes_on_the_results": {"notes": ["The remaining notes are on the crystal's structure and ground state.", "Another structure of this formula, one from Alexandria in space group P-3m1, lies 51 meV per atom below the crystal."]}, "run_times": {"this_property": ["Our DFT code, r²SCAN single point with Bader charges (6 atoms, 588 k-points): 31 s on 4 vCPUs (Intel Xeon)."]}}